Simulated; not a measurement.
{"formula": "Ti6MnRu5", "space_group": "Immm", "property": "Bader charges", "method": {"name": "r²SCAN, with Bader's analysis of the density", "program": "our DFT code", "known_error": "In our tests on over 100 crystals, our DFT code's and VASP's mean charges of an element differed by 0.01 e in the median, and by about 0.3 e at most, in perchlorates, where our DFT code's match a calculation with all the electrons."}, "notes": ["Sites are numbered by element in the order of the structure's list, and are given only where an element's atoms differ by 0.05 e or more.", "A Bader charge is not an oxidation state: in a salt it's usually smaller, and in an alloy it also counts how the atoms share the space.", "Our own script averages the atoms' charges, and gives any maximum of the density on a bond between two like atoms of a non-metal or metalloid to those atoms.", "Electrons between the atoms, as in an electride, count as an atom's unless the density has a maximum there."], "structure": {"cell": {"a": 4.315, "b": 6.1, "c": 12.936}, "sites": [["Ti", "4g", 0, 0.2445, 0], ["Ti", "8l", 0, 0.253, 0.3359], ["Mn", "2b", 0, 0.5, 0.5], ["Ru", "2c", 0.5, 0.5, 0], ["Ru", "4i", 0, 0, 0.1665], ["Ru", "4j", 0.5, 0, 0.3332]], "relaxed_in": "r²SCAN", "starting_structure": "a calculated one from the Alexandria database"}, "values": {"mean_charges_e": {"Ti": 1.4, "Mn": -0.79, "Ru": -1.52}, "charges_of_unlike_sites_e": {"Ru1": -1.59, "Ru2": -1.59, "Ru3": -1.42}, "mean_basin_volumes_Å3": {"Ti": 9.2, "Mn": 15.3, "Ru": 19.9}}, "ground_state": {"method": "r²SCAN", "program": "our DFT code", "energy_above_hull_meV_per_atom": 0, "magnetic_order": "none"}, "run_times": {"this_property": ["Our DFT code, r²SCAN single point with Bader charges (12 atoms, 540 k-points): 16 s on 16 vCPUs (AMD EPYC)."]}}